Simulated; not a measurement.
{"formula": "K2AgF4", "space_group": "P2_1/c", "property": "orbital make-up of the electronic states", "method": {"name": "r²SCAN, with Löwdin's projections of the states", "program": "our DFT code", "known_error": "In our tests on 61 crystals, our DFT code and VASP agreed within 0.05 eV on a centre and 1 point on a share nine times in ten, but another choice of orbitals often changes a share by 10 to 60% of itself, and typically moves a centre by 0.1 eV, or by 0.3 for an early metal's d and 0.7 for a metal's p."}, "notes": ["Our DFT code projects the states on free atoms' orbitals, made orthogonal by Löwdin's method, and our own script averages over energy, so counts and shares are approximate.", "A shell's centre is the mean energy of the middle 80% of its filled states, over all its element's atoms, and its marks are the means around their 10% and 90% points. Its count includes its share of the bonds, so a formally empty shell has one too.", "What a shell has below the lowest energy that is counted, as in the 2s bands of N, O and F, is left out, so its count can be short.", "Energies are from the valence-band top, and states are counted down to −12 eV, or −17 for K 3p. A shell may have gaps between its marks, so its centre is a mean and needn't be a level. Weight in a distant band can pull a mark far out, and the centre too.", "The shares of the highest filled and the lowest empty state are means over any states that are degenerate with them. Those within 0.3 eV can differ, since a flatter band nearby can outweigh that state.", "The rest of the states lies in shells that aren't named, such as most elements' outer s, or in no orbital, as between the atoms. Most metals' empty p shells aren't projected on, so their neighbours' counts and shares take in part of that weight.", "The remaining notes are on the crystal's structure and ground state.", "r²SCAN can choose the wrong magnetic order, or give one to a crystal that really has none."], "caution": "The crystal's structure or ground state is in some doubt; see the notes after the results.", "values": {"filled_shells": {"K 3p": {"electrons_per_atom": 6.0, "centre_eV": -11.2, "lower_mark_eV": -11.4, "upper_mark_eV": -11.0}, "Ag 4d": {"electrons_per_atom": 9.3, "centre_eV": -2.53, "lower_mark_eV": -4.5, "upper_mark_eV": -0.8}, "F 2p": {"electrons_per_atom": 5.7, "centre_eV": -2.74, "lower_mark_eV": -4.2, "upper_mark_eV": -1.3}}, "shares_within_0.3_eV_of_the_valence_band_top_percent": {"F 2p": 53, "Ag 4d": 44, "the rest": 2}, "shares_within_0.3_eV_of_the_conduction_band_bottom_percent": {"Ag 4d": 56, "F 2p": 41, "the rest": 3}, "shares_of_the_highest_filled_state_percent": {"F 2p": 54, "Ag 4d": 44, "the rest": 2}, "shares_of_the_lowest_empty_state_percent": {"Ag 4d": 57, "F 2p": 39, "the rest": 4}, "other_spins_edge_below_the_valence_band_top_eV": 0.44, "other_spins_edge_above_the_conduction_band_bottom_eV": 3.1, "top_and_bottom_have_opposite_spins": true}, "structure": {"cell": {"a": 3.75, "b": 10.12, "c": 6.388, "beta": 91.57}, "sites": [["K", "4e", 0.4829, 0.1822, 0.5827], ["Ag", "2a", 0, 0, 0], ["F", "4e", 0.0136, 0.6904, 0.6271], ["F", "4e", 0.4072, 0.0536, 0.2198]], "relaxed_in": "r²SCAN", "starting_structure": "a calculated one from the Materials Project"}, "ground_state": {"method": "r²SCAN", "program": "our DFT code", "energy_above_hull_meV_per_atom": 0, "magnetic_order": "ferromagnetic", "kind_of_order_is_decided_in_this_method": false}, "notes_on_the_results": {"notes": ["The highest energy at which K 3p holds most of the states is −10.94 eV, and the next band begins 5.50 eV above that.", "The remaining notes are on the crystal's structure and ground state.", "The magnetic order is undecided, since the lowest states are too close to rank with confidence.", "The gap depends on the order: in r²SCAN and on the same k-points, another state, with opposed spins and no net moment, has a gap that is 0.06 eV wider.", "Without a U, the gap in r²SCAN of a compound with moments on an open d shell can be several times too narrow."]}, "run_times": {"this_property": ["Our DFT code, r²SCAN single point with density of states (14 atoms, 84 k-points, 810-point k-mesh for the density of states, spin-polarised): 52 s on 16 vCPUs (AMD EPYC)."]}}